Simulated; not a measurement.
{"formula": "AlN", "space_group": "P6_3mc", "property": "relaxed structure and ground state", "method": {"name": "optB88-vdW", "program": "VASP 6.6.1", "in_general": "The crystal is relaxed with density functional theory in VASP, a plane-wave PAW code, using optB88-vdW, a nonlocal van der Waals functional, with spin. DFT starts from a learned potential's guess (PET-MAD or PET-OMat) where that lies near the starting structure, and from the starting structure too where the guess goes far. A few collinear magnetic orders are tried wherever a moment survives, and the relaxation keeps the starting symmetry unless such an order lowers it. All this is at 0 K, for perfectly ordered crystals, without zero-point energy, spin–orbit coupling or a Hubbard U. VASP gives the energies, forces and stresses, and our own optimiser moves the atoms and the cell, with the stress corrected for the finite cutoff."}, "structure": {"cell": {"a": 3.123, "c": 5.013}, "sites": [["Al", "2b", "1/3", "2/3", 0], ["N", "2b", "1/3", "2/3", 0.3812]], "relaxed_in": "optB88-vdW", "starting_structure": "a measured one from the Crystallography Open Database", "before_relaxation": {"space_group": "P6_3mc", "cell": {"a": 3.111, "c": 4.978}, "sites": [["Al", "2b", "1/3", "2/3", 0], ["N", "2b", "1/3", "2/3", 0.385]]}}, "values": {"volume_Å3_per_atom": 10.58, "density_g_per_cm3": 3.22, "formation_energy_eV_per_atom": -1.666, "band_gap_eV": 4.26, "least_direct_gap_eV": 4.26, "magnetic_order": "none"}, "measured": ["Measured at an unlisted temperature: a = 3.111 Å and c = 4.978 Å (Wyckoff, Crystal Structures, volume 1, 1963; COD 9008860). The relaxed volume is 1.5% larger. In the measured cell, the relaxed fractional coordinates put every atom within 0.01 Å of its measured place."], "notes_on_the_results": {"notes": ["Relaxed AlN: space group P6_3mc, 4 atoms in the primitive cell, 10.58 Å³ per atom, 3.22 g/cm³", "Neighbours: Al has 4 N (3 at 1.90 and 1 at 1.91 Å) [AlN₄ tetrahedron]. N has 4 Al (3 at 1.90 and 1 at 1.91 Å). The shortest Al–Al distance is 3.09 Å.", "Formation energy: −1.666 eV per atom, from fcc Al (space group Fm-3m) and N₂ molecules.", "Magnetism: no moments survive from a start with parallel spins.", "Band gap (optB88-vdW): 4.26 eV, direct, at Γ."]}, "run_times": {"this_calculation": ["VASP, optB88-vdW single point, 2 runs (4 atoms): 13 s (600 k-points) and 22 s (144 k-points, spin-polarised, light settings) on 16 vCPUs (AMD EPYC).", "The learned potential PET-OMat, finite-difference Hessian to precondition DFT's relaxation (4 atoms): 12 s on 4 vCPUs (AMD EPYC).", "VASP, optB88-vdW relaxation (4 atoms, 144 k-points, 3 steps): 22 s on 16 vCPUs (AMD EPYC).", "VASP, optB88-vdW single point with band energies (4 atoms, 320 k-points, bands at 128 k-points): 19 s on 16 vCPUs (AMD EPYC).", "Together these used 21 vCPU-minutes."]}}